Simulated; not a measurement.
{"formula": "K3YSc2Se6", "space_group": "C2/m", "property": "electric field gradients and quadrupole couplings", "method": {"name": "r²SCAN+rVV10", "program": "dft", "known_error": "In our tests on 74 crystals, 83 quadrupole couplings of various elements lay typically 10% from the measured ones, and within 25% four times in five, though small ones can be far off."}, "notes": ["The gradients are for atoms at rest. Vzz is the tensor's principal value of largest size. A coupling is the size of eQVzz/h, for the isotope's tabulated quadrupole moment Q (Stone, IAEA, INDC(NDS)-0833, 2021). A site's number counts its element's sites in the structure's order.", "The remaining notes are on the crystal's structure and ground state.", "The gap in r²SCAN+rVV10 is typically 20 to 30% too narrow, by our tests."], "values": {"sites": {"K1": {"Vzz_1e21_V_per_m2": -1.96, "asymmetry": 0.03, "isotope": "39K", "quadrupole_coupling_size_MHz": 2.86, "highest_NQR_line_MHz": 1.43}, "K2": {"Vzz_1e21_V_per_m2": -1.88, "asymmetry": 0.07, "isotope": "39K", "quadrupole_coupling_size_MHz": 2.74, "highest_NQR_line_MHz": 1.37}, "Y": {"Vzz_1e21_V_per_m2": 1.53, "asymmetry": 0.07}, "Sc": {"Vzz_1e21_V_per_m2": 0.156, "asymmetry": 0.21, "Vzz_axis": "at 51° to its shortest bond (to Se)", "isotope": "45Sc", "quadrupole_coupling_size_MHz": 0.83, "highest_NQR_line_MHz": 0.177}, "Se1": {"Vzz_1e21_V_per_m2": -2.71, "asymmetry": 0.34}, "Se2": {"Vzz_1e21_V_per_m2": -2.69, "asymmetry": 0.31}}}, "structure": {"cell": {"a": 7.005, "b": 12.131, "c": 7.882, "beta": 107.26}, "sites": [["K", "2a", 0, 0, 0], ["K", "4g", 0, 0.3364, 0], ["Y", "2d", 0, 0.5, 0.5], ["Sc", "4h", 0, 0.167, 0.5], ["Se", "4i", 0.2214, 0, 0.7001], ["Se", "8j", 0.2398, 0.3273, 0.7011]], "relaxed_in": "r²SCAN+rVV10", "starting_structure": "a calculated one from the Alexandria database"}, "ground_state": {"method": "r²SCAN+rVV10", "program": "dft", "energy_above_hull_meV_per_atom": 7, "magnetic_order": "none"}, "run_times": {"this_property": ["r²SCAN+rVV10 single point with electric field gradients (12 atoms, 135 k-points): 14 s on 16 vCPUs (Intel Xeon)."]}}